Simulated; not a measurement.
{"formula": "Zr6CoAl2", "space_group": "P-62m", "property": "surface energy and work function", "of": {"face": "(1 0 -1 0)", "termination": "Zr, with Al at 0.47 Å beneath it as cut"}, "method": {"name": "r²SCAN on a slab", "program": "dft", "known_error": "In our r²SCAN tests on four faces of Fe and Ni, work functions were 0.25 to 1.0 eV too low, and Fe's mean surface energy matched measurement; other magnets' are untested."}, "notes": ["The slab was started in the crystal's magnetic order, and no other was tried at the face.", "The surface stress is rough: in our test on one face of a metal, it went from 0.8 to 1.9 N/m with the mesh and the thickness.", "The cut breaks 22.7 Zr–Al (2.94 to 3.04 Å) and 15.1 Zr–Zr (3.24 Å) bonds per nm², for the two new faces together.", "The slab is bare and stoichiometric. A learned potential (PET-OMat) chose its cut and starting positions, from which r²SCAN relaxed it. A reconstruction may have been missed, and no other thickness was tried.", "The remaining notes are on the crystal's structure and ground state.", "r²SCAN puts the magnetic metals Cr, Fe and Co too low in energy beside many of their compounds, so one that has been made can seem unstable, most of all where that element is among its competing phases."], "caution": "The crystal's structure or ground state is in some doubt; see the notes after the results.", "values": {"surface_energy_J_per_m2": 1.79, "work_function_eV": 3.83, "tensile_surface_stress_averaged_over_directions_N_per_m": 1.5, "outer_atoms_move_out_from_slab_middle_A": {"Zr": -0.1}}, "structure": {"cell": {"a": 7.927, "c": 3.337}, "sites": [["Zr", "3f", 0.4018, 0, 0], ["Zr", "3g", 0.7519, 0, 0.5], ["Co", "1a", 0, 0, 0], ["Al", "2d", "1/3", "2/3", 0.5]], "relaxed_in": "r²SCAN", "starting_structure": "a calculated one from the Materials Project", "slab": {"atoms": 18, "thickness_A": 13.7, "surface_cell": {"a": 3.34, "b": 7.93, "gamma": 90.0}}}, "ground_state": {"method": "r²SCAN", "program": "dft", "energy_above_hull_meV_per_atom": 9, "magnetic_order": "ferromagnetic", "kind_of_order_is_decided_in_this_method": false}, "notes_on_the_results": {"notes": ["The remaining notes are on the crystal's structure and ground state.", "The magnetic order is undecided, since the lowest states are too close to rank with confidence. DFT often gives a metal weak moments that the real one lacks, so this one's may not be real."]}, "run_times": {"this_property": ["The learned potential PET-OMat, first guess at the structure, which DFT may not use (9 atoms): 11 s on 4 vCPUs (AMD EPYC).", "The learned potential PET-OMat, screening and relaxations of candidate slabs, 3 runs (at most 96 atoms): from 39 s (1 face) to 2.0 min (8 faces) on 16 vCPUs, summing to 3.4 min.", "r²SCAN relaxation in a fixed cell, 3 runs (spin-polarised, cell with vacuum): from 2.9 min (36 atoms, 25 k-points, 6 steps) to 4.3 min (27 atoms, 33 k-points, 5 steps) on 16 vCPUs (Intel Xeon), summing to 10 min.", "r²SCAN single point, 6 runs (spin-polarised): from 63 s (9 atoms, 1,190 k-points) to 5.8 min (36 atoms, 49 k-points, cell with vacuum) on 16 vCPUs, summing to 17 min.", "Together these used 8.1 vCPU-hours.", "These runs were for 3 cuts of its faces together."]}}